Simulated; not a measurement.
{"conductor": "TaSi2 (C40)", "space_group": "P6_222 (180)", "shape": "a free-standing wire along [2-1-10]", "atoms_in_the_bare_cut's_repeat": "Ta6Si12", "nominal_diameter_nm_at_r²SCAN's_lattice": 0.83, "series": ["The wires of TaSi2 (C40) along [2-1-10]", "Conductors' bare wires of about 0.8 nm in diameter"], "about": "The ballistic conductance counts the channels that are open along the current, with the atoms at rest. It's the most that this perfect periodic structure could pass, with ideal contacts, and isn't a resistivity: a real line conducts far less once it's longer than a mean free path, and roughness can scatter its surface's states most.", "method": "Plane-wave PAW DFT in VASP, in r²SCAN, PBEsol, RPBE and PBEsol+SOC, at 450 eV, with the datasets Si and Ta_pv, about 11 Å of vacuum and no dipole correction. The structure is r²SCAN's, and in PBEsol and RPBE it's scaled evenly to that method's own bulk volume, without being relaxed again. PBEsol+SOC adds spin–orbit coupling to PBEsol's converged potential, without further self-consistency. The self-consistent run, which gives the work function, has a Gaussian smearing of 0.06 eV, and k-points that span 60 Å or more. In its fixed potential we took the bands and their slopes at 36 k-points in r²SCAN, on a mesh that is 3 times as fine near the Fermi level. Our own script then continued each level linearly across its cell of that mesh, found the chemical potential at 300 K, and averaged the number of open channels over the electrons' energies. The bulk's values are calculated likewise, along the same direction. The nominal diameter and cross-section are those of a cylinder that holds the conductor's atoms at the bulk's mean volume for an atom. The excess energy is at 0 K, over as much of the bulk crystal as its atoms make. 1 fΩ m² is 10⁻¹⁵ Ω m², and one quantum is 77.5 µS.", "structure_found_by": "Of the round cuts of about this diameter through the crystal, we took the one that breaks the fewest bonds for its girth and keeps near the formula, by a count of bonds and not by DFT. It keeps r²SCAN's bulk lattice along its axis, in the shortest repeat. PBEsol relaxed all its atoms, both as cut and from a shaken start with no symmetry. The shaken one ended 0.259 eV lower, and r²SCAN then relaxed that. Longer repeats and other packings weren't searched, so it needn't be the lowest form, and a real wire might reconstruct or break up. r²SCAN's relaxation has 0.1 eV of smearing, and k-points that span 80 Å or more. With those it also tried a start with parallel moments and one with mixed signs. No moment of 0.1 μB stayed that lowers the cell by 3 meV, so the final runs start with no spin. r²SCAN was also searched again with its final run's settings, from parallel and mixed moments, and the lowest settled state is taken if it's over 3 meV lower, in that method alone and with no further relaxation.", "tests": "Our sums gave free electrons' exact conductance within 1% in one, two and three dimensions, but they can miscount at a node or a small gap, usually upwards, unless the mesh there is very fine. Several metals' bulk conductances are within about 1% of those that a second code, our DFT code, gave by another method, and CoSi's and CuAl2's within 3%. A finer mesh moved most tested bulks' by at most about 1%. In six wires, of Cu, Ru, Mo, NiAl, CoSi and NbAs, a cutoff of 600 eV, 5 Å more vacuum or denser k-points in the self-consistent run moved r²SCAN's conductance by at most 1.3%, its excess energy by 0.2% and its work function by 0.09 eV (2%). Two other settings matter more. ", "lab_check": "The conductance hasn't been checked against measurements. The work functions missed our check, on 24 clean faces of ten elements, in films of 1.5 nm or more, against Derry, Kern and Worth's recommended values (as arXiv:1902.07811 quotes them). On average r²SCAN's were 0.28 eV (5.9%) off, PBEsol's 0.20 eV (4.2%) and RPBE's 0.41 eV (8.7%), mostly too low, where our mark was 5%. Their changes between faces were 38 to 43% off, against a mark of 35%, though about 89% had the right sign.", "doubts": ["Some of these results are doubtful; see the notes after them."], "results": {"r²SCAN": {"ballistic_conductance_along": {"[2-1-10]": {"in_quanta_of_2e2_over_h": 3.35, "per_area_of_the_cross_section_per_fOhm_m2": 0.478, "the_bulk's_per_fOhm_m2": 0.373, "over_the_bulk's": 1.28, "quanta_with_the_chemical_potential_shifted_by_eV": {"-0.2": 3.48, "-0.1": 4.71, "+0.1": 2.23, "+0.2": 2.8}, "conductivity_over_the_bulk's_if_all_states_had_one_lifetime": 1.4}}, "density_of_states_at_the_chemical_potential_per_eV_and_atom_of_the_conductor": 0.307, "the_bulk's_density_of_states": 0.301, "work_function_eV": 4.63, "excess_energy_eV_per_atom": 0.898, "excess_energy_per_nominal_surface_J_m2": 2.07}, "PBEsol": {"lengths_scaled_by": 0.9975, "ballistic_conductance_along": {"[2-1-10]": {"in_quanta_of_2e2_over_h": 3.23, "per_area_of_the_cross_section_per_fOhm_m2": 0.463, "the_bulk's_per_fOhm_m2": 0.374, "over_the_bulk's": 1.24, "quanta_with_the_chemical_potential_shifted_by_eV": {"-0.2": 3.74, "-0.1": 4.54, "+0.1": 2.29, "+0.2": 3.02}, "conductivity_over_the_bulk's_if_all_states_had_one_lifetime": 1.33}}, "density_of_states_at_the_chemical_potential_per_eV_and_atom_of_the_conductor": 0.312, "the_bulk's_density_of_states": 0.326, "work_function_eV": 4.63, "excess_energy_eV_per_atom": 0.991, "excess_energy_per_nominal_surface_J_m2": 2.3}, "RPBE": {"lengths_scaled_by": 1.0097, "ballistic_conductance_along": {"[2-1-10]": {"in_quanta_of_2e2_over_h": 3.33, "per_area_of_the_cross_section_per_fOhm_m2": 0.466, "the_bulk's_per_fOhm_m2": 0.37, "over_the_bulk's": 1.26, "quanta_with_the_chemical_potential_shifted_by_eV": {"-0.2": 3.68, "-0.1": 4.62, "+0.1": 2.41, "+0.2": 2.9}, "conductivity_over_the_bulk's_if_all_states_had_one_lifetime": 1.38}}, "density_of_states_at_the_chemical_potential_per_eV_and_atom_of_the_conductor": 0.328, "the_bulk's_density_of_states": 0.338, "work_function_eV": 4.49, "excess_energy_eV_per_atom": 0.804, "excess_energy_per_nominal_surface_J_m2": 1.82}, "PBEsol+SOC": {"lengths_scaled_by": 0.9975, "ballistic_conductance_along": {"[2-1-10]": {"in_quanta_of_2e2_over_h": 2.78, "per_area_of_the_cross_section_per_fOhm_m2": 0.398, "the_bulk's_per_fOhm_m2": 0.372, "over_the_bulk's": 1.07, "quanta_with_the_chemical_potential_shifted_by_eV": {"-0.2": 3.77, "-0.1": 4.36, "+0.1": 2.26, "+0.2": 2.67}, "conductivity_over_the_bulk's_if_all_states_had_one_lifetime": 1.09}}, "density_of_states_at_the_chemical_potential_per_eV_and_atom_of_the_conductor": 0.292, "the_bulk's_density_of_states": 0.339}}, "agreement_on_the_conductance_per_area": {"[2-1-10]": {"range_across_methods_as_percent_of_their_mean": 18, "it_is": "above the bulk's in every method"}}, "inside_the_wire": {"about": "In r²SCAN. The shares of the conductance along [2-1-10] weigh each state by its projections on the atoms' spheres, which favour d orbitals.", "a_bond_joins_atoms_of_the_ideal_cut_within_A": 3.13, "percent_of_the_bulk's_bonds_lost": 33, "mean_change_in_a_bond's_length_percent": -1.9, "widest_distance_across_between_nuclei_A": 7.2, "percent_of_atoms_that_lost_a_bond": 78, "percent_of_the_conductance_on_those": 94}, "structure_in_r²SCAN": {"repeat_A": [[4.7827, 0.0, 0.0]], "currents'_directions": {"[2-1-10]": [1.0, 0.0, 0.0]}, "atoms_A": [["Si", 3.772, 4.129, 8.924], ["Si", 1.001, 4.128, 6.912], ["Si", 1.239, 5.287, 9.05], ["Si", 3.534, 5.285, 6.783], ["Ta", 3.612, 6.666, 9.036], ["Ta", 1.16, 6.664, 6.796], ["Ta", 1.249, 2.631, 8.943], ["Ta", 3.524, 2.629, 6.895], ["Ta", 2.385, 4.214, 4.834], ["Ta", 2.389, 4.22, 11.002], ["Si", -0.016, 3.148, 4.444], ["Si", -0.013, 5.575, 4.628], ["Si", 0.007, 3.155, 11.394], ["Si", 0.004, 5.581, 11.206], ["Si", 1.176, 1.885, 6.181], ["Si", 3.597, 1.888, 9.659], ["Si", 3.55, 7.664, 6.511], ["Si", 1.222, 7.666, 9.319]]}, "notes_on_the_results": {"doubts": ["An atom moved by 1.0 Å from the ideal cut, so this has partly rebuilt itself, and may no longer have the named faces or the crystal's packing.", "In PBEsol+SOC the conductance changes by over half within 0.1 eV of the chemical potential, so a small error in the levels would move it much."]}, "run_times": ["r²SCAN relaxation of a bulk crystal, in VASP, 2 runs (9 atoms): 101 to 241 s each on 16 vCPUs (AMD EPYC).", "r²SCAN bands of a bulk crystal, in VASP (9 atoms): 383 s on 32 vCPUs (Intel Xeon).", "PBEsol relaxation of a bulk crystal, in VASP, 2 runs (9 atoms): 39 to 92 s each on 16 vCPUs (AMD EPYC).", "PBEsol bands of a bulk crystal, in VASP (9 atoms): 187 s on 32 vCPUs (AMD EPYC).", "RPBE relaxation of a bulk crystal, in VASP, 2 runs (9 atoms): 45 to 143 s each on 16 vCPUs (AMD EPYC, Intel Xeon).", "RPBE bands of a bulk crystal, in VASP (9 atoms): 181 s on 32 vCPUs (AMD EPYC).", "PBEsol bands with spin–orbit coupling of a bulk crystal, in VASP (9 atoms): 596 s on 32 vCPUs (AMD EPYC).", "PBEsol relaxation of a wire, in VASP, 2 runs (18 atoms): 376 to 508 s each on 32 vCPUs (AMD EPYC).", "r²SCAN relaxation of a wire, in VASP (18 atoms): 334 s on 32 vCPUs (AMD EPYC).", "r²SCAN single point of a wire, in VASP, 4 runs (18 atoms): 356 to 598 s each on 32 vCPUs (AMD EPYC, Intel Xeon).", "r²SCAN bands of a wire, in VASP (18 atoms): 887 s on 32 vCPUs (AMD EPYC).", "r²SCAN single point of a bulk crystal, in VASP (9 atoms): 495 s on 16 vCPUs (AMD EPYC).", "PBEsol bands of a wire, in VASP (18 atoms): 367 s on 32 vCPUs (Intel Xeon).", "PBEsol single point of a bulk crystal, in VASP (9 atoms): 226 s on 16 vCPUs (AMD EPYC).", "RPBE bands of a wire, in VASP (18 atoms): 385 s on 32 vCPUs (AMD EPYC).", "RPBE single point of a bulk crystal, in VASP (9 atoms): 144 s on 16 vCPUs (Intel Xeon).", "PBEsol bands with spin–orbit coupling of a wire, in VASP (18 atoms): 1,074 s on 32 vCPUs (AMD EPYC)."]}